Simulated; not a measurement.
{"formula": "Mg3Hf5", "space_group": "Pmm2", "property": "plasma frequency and Fermi velocity", "method": {"name": "r²SCAN", "program": "The DFT code and BoltzTraP2 26.3.1", "known_error": "In our tests on 28 metals, its plasma frequencies missed the measured ones by 13% in the median and were mostly too high, most of all in the magnets Fe and FeSn, at 1.7 and 2.6 times the measured."}, "notes": ["BoltzTraP2 interpolated the bands from 516 irreducible k-points. The sums over the Fermi surface are at 300 K, without spin–orbit coupling. The plasma frequency is Drude's, unscreened. All electrons are taken to have one mean free path λ, which isn't calculated. Correlations that make electrons heavier are left out."], "values": {"plasma_frequency_eV": 2.18, "rms_fermi_velocity_1e5_m_per_s": 2.49, "resistivity_times_mean_free_path_1e-16_ohm_m2": 28.8, "lowest_plasma_frequency_eV": 1.18, "highest_plasma_frequency_eV": 3.38, "resistivity_times_mean_free_path_along_best_axis_1e-16_ohm_m2": 13.2, "resistivity_times_mean_free_path_along_worst_axis_1e-16_ohm_m2": 74.0}, "structure": {"cell": {"a": 3.17, "b": 6.341, "c": 8.844}, "sites": [["Mg", "1a", 0, 0, 0], ["Mg", "2h", 0.5, 0.2529, 0.2439], ["Hf", "1a", 0, 0, 0.5007], ["Hf", "1b", 0, 0.5, 0.5058], ["Hf", "1b", 0, 0.5, 0.9873], ["Hf", "2h", 0.5, 0.2582, 0.7443]], "relaxed_in": "r²SCAN", "starting_structure": "a calculated one from the Alexandria database"}, "ground_state": {"method": "r²SCAN", "program": "dft", "energy_above_hull_meV_per_atom": 69, "magnetic_order": "none"}, "notes_on_the_results": {"notes": ["The plasma frequency is 3.38 eV along a, 1.20 along c and 1.18 along b, with a root mean square of 2.18. On their own k-mesh, these sums have 0.65 states per eV and atom at the Fermi level.", "The resistivity times λ is 13.2 × 10⁻¹⁶ Ω m² along a, 67.8 along c and 74.0 along b, with a harmonic mean of 28.8."]}, "run_times": {"this_property": ["r²SCAN single point with band energies (8 atoms, 264 k-points, bands at 90 k-points): 24 s on 4 vCPUs (AMD EPYC).", "r²SCAN single point with band energies, 4 runs (8 atoms, 264 k-points): from 15 s (bands at 516 k-points) to 25 s (bands at 216 k-points) on 16 vCPUs, summing to 78 s.", "BoltzTraP2, band interpolation and Boltzmann transport, 3 runs (8 atoms, 5 bands): from 4 s (90 irreducible k-points) to 5 s (516 irreducible k-points) on 4 vCPUs (AMD EPYC), summing to 13 s.", "Together these used 23 vCPU-minutes."]}}